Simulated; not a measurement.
{"reaction": "[In(H₂O)₆]³⁺ + CH₅N ⇌ [In(CH₅N)(H₂O)₅]³⁺ + H₂O", "what": "Binding of CH₅N, to give In(III) with 1 × methylamine, at a net charge of +3", "ligand": {"name": "methylamine", "as_a_neutral_molecule": "CH₅N", "SMILES_without_its_movable_protons,_and_with_its_donors_numbered": "C[NH2:1]"}, "about": "An equilibrium in water at 25 °C and infinite dilution, of the sort that decides what wet etches, cleans and polishes dissolve and keep in solution. A complex here has one central atom, and is given in its lowest form found, with whatever number of bound waters that has. Ions and ligands are crossed to fill series, so many of these species would really precipitate, polymerise or react further, or form too slowly to be seen, and none of that is considered.", "series": ["Binding of CH₅N, to give M(III) with 1 × methylamine, at a net charge of +3", "Binding of L, with a charge of 0, to give In(III) with 1 × L, at a net charge of +3", "Binding of CH₅N, to give In(III) with n × methylamine, at a net charge of +3"], "method": {"solvent": "There are two models of the water, both inside a continuum. The fuller one gives each solute 12 explicit outer waters, beyond any that are bound to its centre. The other has no outer waters. The continuum has no hydrogen bonds, and hydrates small or highly charged ions too weakly, so without outer waters a reaction that neutralises charge is often too favourable by many powers of ten.", "structures": "The learned potential OrbMol-v2, with a cheap continuum and corrections from DFT, searched the number of bound waters, the donors, the protons' places, the shape and the conformation. The lowest forms were then relaxed in B3LYP-D4 by PySCF, in C-PCM water with SMD's radii, with def2-SVP on H to F, def2-TZVP on heavier atoms (less the main groups' f functions), and diffuse functions on N, chalcogens and halogens. They were ranked by their free energy in ωB97M-V, the main method, less 8 kJ/mol for each bound water, which is our estimate of its gain from outer waters. The lowest was given outer waters, as were any close second and any likely form with one or two more bound waters, which may last only among outer ones. The lowest of those was then taken, by that method and the potential's vibrations, or by DFT's own where those were in doubt. It's used in every method. The model with no outer waters uses the form from which that cluster was begun, which needn't be its own lowest. Except under its clusters, a species is described below as it is with no outer waters.", "outer_waters": "The learned potential searched about 250 arrangements of the outer waters on that form, and B3LYP-D4 relaxed the whole of the likeliest cluster in which the solute keeps its protons and ligands. Its vibrations are from one-sided differences of DFT's forces, less the potential's estimate of their anharmonic error. A solute X has the chemical potential of X(H₂O)₁₂, less that of (H₂O)₁₂ at a twelfth of the liquid's concentration. One minimum so stands for the liquid's many arrangements. Bound waters may come off as it relaxes, which leaves more than 12 outer ones, and those further ones are subtracted at water's own chemical potential. The solute's conformation isn't searched again among the waters, so it may keep an inner hydrogen bond that they would really open. A free ligand, or an ion with only water's ligands, usually has the mean of two or three independent searches. Any CCSD(T) value with outer waters is ωB97M-V's, plus what CCSD(T) changes in the reaction without them, in which each proton is for this counted as H₃O⁺ less H₂O. There is none if a species has another form among the waters.", "free_energies": "All methods share the terms for nuclear motion: a rigid rotor with B3LYP-D4's unscaled harmonic vibrations, from differences of its forces, with Grimme's free-rotor entropy for modes under about 100 cm⁻¹. Small imaginary wavenumbers, which waters' nearly free turns often give, count as real. The terms include the spin's multiplicity and the symmetry number, which for a complex and its clusters is that of its donors on the nearest ideal polyhedron, halved if it's chiral and its ligand isn't. A linear complex has the whole molecule's, if that is larger. Other forms, conformers and orbital degeneracy aren't counted. Solutes are at 1 mol/L, and water is the pure liquid.", "energies": "Final energies are single points by PySCF, in the def2-TZVPD basis with density fitting, in SMD's continuum of water at 25 °C, with SMD18's radii for Br and I and at least 2 Å for each metal. Elements past Kr have def2's scalar-relativistic core potentials, and there is no other relativity, no spin–orbit coupling and no counterpoise correction. The second continuum is C-PCM, with 1.2 times the van der Waals radii (1.32 Å for H, and at least 2.4 Å for metals) and no surface tensions. The values in a vacuum are on the same structures. There most ions with two or more negative charges don't bind their last electrons, which only the basis holds in. CCSD(T) is a composite estimate of its basis limit in a vacuum, with ωB97M-V's solvation energy added: Hartree–Fock in quadruple zeta, MP2's correlation extrapolated from triple and quadruple zeta (both by PySCF), and Psi4's DLPNO-CCSD(T) less its local MP2 in triple zeta, with its normal cut-offs, but for a tight one on pairs and looser ones on triples. The bases are jun-cc-pV(n+d)Z for H, B to F and Al to Cl, cc-pwCVnZ for the d block, and aug-cc-pwCVnZ less its highest diffuse shell for the heavier p block, with core potentials from Cu on. The d block's outer cores and the heavier p block's d shells are correlated, and other cores are frozen. On 14 small reactions of ours, the local approximation was 0.014 eV (0.6% of their mean size) from canonical CCSD(T) on average, and at most 0.04 eV (3%), and bound every complex a little too weakly.", "water": "With outer waters, a water molecule's chemical potential is the step from (H₂O)₁₂ to (H₂O)₁₃, by the means of about 16 searches of each. Without them, it's that of one molecule in the continuum, at 55.34 mol/L.", "properties": "Charges, spins and Wiberg's bond orders are of ωB97M-V's orbitals in SMD, in intrinsic atomic orbitals that are built on the free atoms' Hartree–Fock orbitals. The frontier levels are that calculation's too, where the lowest empty one is often a diffuse state, and the dipole is about the centre of mass.", "tests": "Of 464 species that were searched again with twice the starts, 13 came out over 14 kJ/mol lower with outer waters, which is 2.5 powers of ten in a constant, and 13 as much higher. The largest fall was 25 kJ/mol. Of 925 searches of outer waters on ions that had several, 1 ended over 25 kJ/mol above their middle one, or the lower of two. Such a stray is left out, but wouldn't be noticed in a complex with a ligand, which nearly always has only one. In 189 reactions with no outer waters, ωB97M-V/def2-QZVPPD was 2.9 kJ/mol from the main method on average (4.2% of their free energies' mean size). In 189 reactions with no outer waters, ωB97M-V by Psi4 was 0.9 kJ/mol from the main method on average (1.3% of their free energies' mean size).", "runs": "The runs below include those on rival forms, whose warnings needn't apply to the forms that are used."}, "results": [{"model": "with 12 outer waters", "equation": "[In(H₂O)₆]³⁺ + CH₅N ⇌ [In(CH₅N)(H₂O)₅]³⁺ + H₂O", "known_error": "Against 553 binding constants that were measured, or follow from measured constants, ωB97M-V's values with 12 outer waters were 2.5 powers of ten off on average (50% of their mean size), with a mean error of +1.8. The other methods' average misses were: PBE0-D3(BJ) 3.3, r²SCAN-D4 2.9, CCSD(T) 2.5 (on 131). Between like-charged cases that differ only in the ion or the ligand, the 2741 changes were off by 67% of their measured mean size, and 92% of the 1754 of a power of ten or more had the right sign. Within one oxidation state, the 2708 changes were off by 67% of their measured mean size, and 92% of the 1736 of a power of ten or more had the right sign. The check of ωB97M-V, whose marks were 2 powers of ten, 50% and 85%, was missed. For the 270 with a ligand that we class, like this one, as binding by one donor, the mean error was +0.3, with a standard deviation of 1.9. For the 17 with this ion, the mean error was +0.4, with a standard deviation of 2.4. For the 2 with this ligand, the mean error was +2.9. Too few have this case's charges to give an error for those.", "scatter": "Independent searches of one solute's outer waters scatter by about 6 kJ/mol, which here is a standard deviation of about 1.4 in the value.", "log₁₀ K of binding": {"ωB97M-V": 5.4, "PBE0-D3(BJ)": 6.2, "r²SCAN-D4": 5.5, "CCSD(T)": 5.9}, "agreement": "The 4 methods agree in sign, and span 0.8, or 15% of ωB97M-V's value. They share the structures and the model of the water, whose errors aren't in that spread."}, {"model": "with no outer waters", "equation": "[In(H₂O)₆]³⁺ + CH₅N ⇌ [In(CH₅N)(H₂O)₅]³⁺ + H₂O", "known_error": "Against 553 binding constants that were measured, or follow from measured constants, ωB97M-V's values with no outer waters were 9.3 powers of ten off on average (185% of their mean size), with a mean error of +9.3. The other methods' average misses were: PBE0-D3(BJ) 10.0, r²SCAN-D4 10.1, LC-ωPBE-D3(BJ) 10.4, CCSD(T) 9.1 (on 188). Between like-charged cases that differ only in the ion or the ligand, the 2741 changes were off by 121% of their measured mean size, and 93% of the 1754 of a power of ten or more had the right sign. Within one oxidation state, the 2708 changes were off by 120% of their measured mean size, and 93% of the 1736 of a power of ten or more had the right sign. The check of ωB97M-V, whose marks were 2 powers of ten, 50% and 85%, was missed. For the 270 with a ligand that we class, like this one, as binding by one donor, the mean error was +6.9, with a standard deviation of 5.1. For the 17 with this ion, the mean error was +11.2, with a standard deviation of 5.1. For the 2 with this ligand, the mean error was +3.0. Too few have this case's charges to give an error for those.", "log₁₀ K of binding": {"ωB97M-V": 6.7, "PBE0-D3(BJ)": 7.5, "r²SCAN-D4": 6.8, "LC-ωPBE-D3(BJ)": 7.5, "CCSD(T)": 7.2}, "agreement": "The 5 methods agree in sign, and span 0.8, or 12% of ωB97M-V's value. They share the structures and the model of the water, whose errors aren't in that spread.", "in_another_continuum": {"ωB97M-V in C-PCM": 9.1}}], "free_energy's_parts_kJ_per_mol": {"ωB97M-V energy in a vacuum": -123.0, "ωB97M-V SMD solvation": 65.3, "B3LYP-D4 nuclear motion, with spin and symmetry": 19.8, "total with no outer waters": -38.0, "ωB97M-V change to the model with outer waters": 7.1, "total with 12 outer waters": -30.8}, "second_search": {"about": "The species were searched again, with twice the starts and other random numbers, and their outer waters once more. The record's other values are the first search's.", "equation": "[In(H₂O)₆]³⁺ + CH₅N ⇌ [In(CH₅N)(H₂O)₅]³⁺ + H₂O", "ωB97M-V's log₁₀ K of binding": {"with 12 outer waters": 5.6, "with no outer waters": 7.4}, "ωB97M-V_free_energy_above_the_first_search's_form_with_no_outer_waters_kJ_per_mol": {"[In(H₂O)₆]³⁺": 2.1, "CH₅N": 0.0, "[In(CH₅N)(H₂O)₅]³⁺": -2.1}}, "species": [{"species": "[In(H₂O)₆]³⁺", "spin": "singlet", "coordination_number": 6, "shape": "octahedral", "bonds_to_the_centre": [{"donor": "H₂O", "B3LYP-D4_lengths_Å": [2.191, 2.192, 2.193, 2.193, 2.197, 2.199], "ωB97M-V_bond_orders": [0.33, 0.33, 0.33, 0.33, 0.33, 0.33]}], "ωB97M-V_charges_e": {"In": 1.79, "H₂O, on average": 0.2}, "most_positive_proton": {"on": "O", "ωB97M-V_charge_e": 0.451, "B3LYP-D4_bond_length_Å": 0.974}, "ωB97M-V_levels_eV": {"highest filled": -13.05, "lowest empty": -0.287}, "ωB97M-V_dipole_D": 6.04, "ωB97M-V_SMD_solvation_energy_kJ_per_mol": -1974.4, "CCSD_T1_diagnostic": 0.0109, "B3LYP-D4_zero_point_energy_kJ_per_mol": 389.9, "symmetry_number": 24, "searched": {"relaxations by the learned potential": 264, "constitutions ranked by DFT": 9, "forms that DFT began to relax": 6}, "other_forms": [{"form": "[In(H₂O)₇]³⁺", "spin": "singlet", "shape": "capped trigonal prismatic", "donors": {"H₂O": 7}, "free_energy_above_it_with_no_outer_waters_kJ_per_mol": {"ωB97M-V": 15.3, "PBE0-D3(BJ)": 21.7, "r²SCAN-D4": 11.4, "LC-ωPBE-D3(BJ)": 23.9}}, {"form": "[In(H₂O)₈]³⁺", "spin": "singlet", "shape": "square antiprismatic", "donors": {"H₂O": 8}, "free_energy_above_it_with_no_outer_waters_kJ_per_mol": {"ωB97M-V": 23.5, "PBE0-D3(BJ)": 35.5, "r²SCAN-D4": 18.6, "LC-ωPBE-D3(BJ)": 40.1}}], "forms_compared_with_outer_waters": {"about": "Each is from its own search, and as DFT left it. Their free energies are by ωB97M-V and the learned potential's vibrations, and are unsure by about 10 kJ/mol. ", "forms": [{"form": "[In(H₂O)₆]³⁺", "spin": "singlet", "shape": "octahedral", "donors": {"H₂O": 6}, "free_energy_kJ_per_mol": 0}, {"form": "[In(H₂O)₈]³⁺", "spin": "singlet", "shape": "dodecahedral", "donors": {"H₂O": 8}}]}, "its_clusters_with_outer_waters": [{"hydrogen_bonds_given_to_the_outer_waters": 12, "hydrogen_bonds_taken_from_them": 3, "ωB97M-V_charge_on_them_e": 0.91, "B3LYP-D4_bonds_to_the_centre_Å": {"H₂O": [2.196, 2.199, 2.2, 2.203, 2.204, 2.215]}, "ωB97M-V_chemical_potential_less_that_with_no_outer_waters_kJ_per_mol": -68.6}, {"hydrogen_bonds_given_to_the_outer_waters": 12, "hydrogen_bonds_taken_from_them": 2, "ωB97M-V_charge_on_them_e": 0.98, "B3LYP-D4_bonds_to_the_centre_Å": {"H₂O": [2.168, 2.185, 2.198, 2.198, 2.219, 2.233]}, "ωB97M-V_chemical_potential_less_that_with_no_outer_waters_kJ_per_mol": -74.7}]}, {"species": "CH₅N", "spin": "singlet", "most_positive_proton": {"on": "N", "ωB97M-V_charge_e": 0.294, "B3LYP-D4_bond_length_Å": 1.022}, "ωB97M-V_most_negative_donor's_charge_e": -0.73, "ωB97M-V_levels_eV": {"highest filled": -9.312, "lowest empty": 1.459}, "ωB97M-V_dipole_D": 1.86, "ωB97M-V_SMD_solvation_energy_kJ_per_mol": -15.6, "CCSD_T1_diagnostic": 0.0084, "B3LYP-D4_zero_point_energy_kJ_per_mol": 166.5, "symmetry_number": 1, "searched": {"relaxations by the learned potential": 88, "constitutions ranked by DFT": 1, "forms that DFT began to relax": 2}, "its_clusters_with_outer_waters": [{"hydrogen_bonds_given_to_the_outer_waters": 1, "hydrogen_bonds_taken_from_them": 1, "ωB97M-V_charge_on_them_e": -0.14, "ωB97M-V_chemical_potential_less_that_with_no_outer_waters_kJ_per_mol": 17.2}, {"hydrogen_bonds_given_to_the_outer_waters": 1, "hydrogen_bonds_taken_from_them": 1, "ωB97M-V_charge_on_them_e": -0.12, "ωB97M-V_chemical_potential_less_that_with_no_outer_waters_kJ_per_mol": 16.0}, {"hydrogen_bonds_given_to_the_outer_waters": 0, "hydrogen_bonds_taken_from_them": 1, "ωB97M-V_charge_on_them_e": -0.13, "ωB97M-V_chemical_potential_less_that_with_no_outer_waters_kJ_per_mol": 8.6}]}, {"species": "[In(CH₅N)(H₂O)₅]³⁺", "spin": "singlet", "coordination_number": 6, "shape": "octahedral", "opposite_each_other": ["H₂O and H₂O", "H₂O and H₂O", "H₂O and amine N of CH₅N"], "bonds_to_the_centre": [{"donor": "amine N of CH₅N", "B3LYP-D4_lengths_Å": [2.203], "ωB97M-V_bond_orders": [0.43]}, {"donor": "H₂O", "B3LYP-D4_lengths_Å": [2.218, 2.218, 2.222, 2.224, 2.226], "ωB97M-V_bond_orders": [0.32, 0.32, 0.31, 0.31, 0.32]}], "ωB97M-V_charges_e": {"In": 1.72, "CH₅N": 0.31, "H₂O, on average": 0.19}, "most_positive_proton": {"on": "O", "ωB97M-V_charge_e": 0.447, "B3LYP-D4_bond_length_Å": 0.974}, "ωB97M-V_levels_eV": {"highest filled": -11.83, "lowest empty": -0.157}, "ωB97M-V_dipole_D": 5.0, "ωB97M-V_SMD_solvation_energy_kJ_per_mol": -1893.9, "CCSD_T1_diagnostic": 0.0107, "B3LYP-D4_zero_point_energy_kJ_per_mol": 503.7, "symmetry_number": 4, "searched": {"relaxations by the learned potential": 132, "constitutions ranked by DFT": 5, "forms that DFT began to relax": 6}, "other_forms": [{"form": "[In(CH₅N)(H₂O)₆]³⁺", "spin": "singlet", "shape": "pentagonal bipyramidal", "donors": {"amine N of CH₅N": 1, "H₂O": 6}, "free_energy_above_it_with_no_outer_waters_kJ_per_mol": {"ωB97M-V": 11.6, "PBE0-D3(BJ)": 17.2, "r²SCAN-D4": 9.0, "LC-ωPBE-D3(BJ)": 19.3}}], "B3LYP-D4_harmonic_wavenumbers_cm⁻¹": "95i 28i 64 75 78 97 99 111 118 119 133 139 142 180 191 222 256 311 316 362 363 382 426 472 474 479 480 503 642 653 659 677 692 692 1021 1025 1066 1261 1328 1431 1452 1462 1575 1577 1581 1584 1589 1601 3061 3159 3174 3454 3514 3715 3718 3719 3721 3724 3788 3792 3793 3794 3794", "B3LYP-D4_atoms_Å": "In 0.000 0.000 0.000; C -0.450 -3.119 -0.456; N -0.779 -2.006 0.471; H -0.821 -2.874 -1.459; H -0.917 -4.050 -0.106; H 0.639 -3.246 -0.495; H -1.798 -1.913 0.547; H -0.456 -2.238 1.418; O 1.771 -0.090 1.341; O -1.226 0.956 1.593; O 1.279 -0.587 -1.715; O 0.713 2.045 -0.477; O -1.631 0.387 -1.459; H 1.571 -0.301 2.270; H 2.461 -0.719 1.066; H -1.413 0.405 2.374; H -0.868 1.795 1.935; H 1.750 -1.435 -1.627; H 1.953 0.074 -1.953; H 1.257 2.463 0.214; H 0.014 2.686 -0.697; H -1.337 0.583 -2.366; H -2.247 1.100 -1.214", "forms_compared_with_outer_waters": {"about": "Each is from its own search, and as DFT left it. Their free energies are by ωB97M-V and the learned potential's vibrations, and are unsure by about 10 kJ/mol. ", "forms": [{"form": "[In(CH₅N)(H₂O)₅]³⁺", "spin": "singlet", "shape": "octahedral", "donors": {"amine N of CH₅N": 1, "H₂O": 5}, "free_energy_kJ_per_mol": 0}, {"form": "[In(CH₅N)(H₂O)₆]³⁺", "spin": "singlet", "shape": "pentagonal bipyramidal", "donors": {"amine N of CH₅N": 1, "H₂O": 6}, "free_energy_kJ_per_mol": 32}]}, "its_clusters_with_outer_waters": [{"hydrogen_bonds_given_to_the_outer_waters": 10, "hydrogen_bonds_taken_from_them": 2, "ωB97M-V_charge_on_them_e": 0.81, "B3LYP-D4_bonds_to_the_centre_Å": {"amine N of CH₅N": [2.236], "H₂O": [2.202, 2.209, 2.214, 2.217, 2.221]}, "ωB97M-V_chemical_potential_less_that_with_no_outer_waters_kJ_per_mol": -59.6}], "the_first_cluster's_B3LYP-D4_atoms_Å": "In 0.000 0.000 0.000; C -0.357 -3.092 -0.751; N -1.051 -1.972 -0.076; H -0.189 -2.833 -1.804; H -0.956 -4.012 -0.694; H 0.614 -3.261 -0.268; H -1.963 -1.814 -0.515; H -1.256 -2.229 0.895; O 1.248 -0.801 1.644; O -1.733 0.693 1.198; O 1.655 -0.558 -1.352; O 0.950 1.972 0.374; O -1.039 0.603 -1.845; H 1.055 -0.442 2.555; H 2.209 -0.673 1.447; H -1.883 0.230 2.071; H -1.727 1.676 1.407; H 2.476 -0.701 -0.821; H 1.879 0.196 -1.982; H 0.952 2.196 1.352; H 0.484 2.744 -0.047; H -0.736 1.456 -2.264; H -2.015 0.680 -1.672; O -0.455 4.143 -0.449; H -1.052 3.992 0.326; H 0.012 4.973 -0.268; O -1.674 3.263 1.815; H -2.436 3.508 2.390; H -0.879 3.219 2.392; O -3.732 1.374 4.885; H -3.836 2.211 4.376; H -4.634 1.060 5.047; O 2.323 1.516 -2.854; H 1.523 2.086 -2.890; H 2.894 1.917 -2.166; O 3.678 -0.466 0.494; H 4.521 -0.928 0.614; H 3.890 0.469 0.261; O 0.765 2.639 2.940; H 1.451 3.187 3.350; H 0.719 1.800 3.463; O -0.113 2.886 -2.845; H -0.300 3.479 -2.080; H -0.531 3.289 -3.621; O 0.492 0.172 4.009; H -0.470 -0.070 4.007; H 0.865 -0.159 4.840; O -2.119 -0.352 3.612; H -2.759 0.243 4.093; H -2.460 -1.255 3.701; O 3.617 2.119 -0.407; H 4.086 2.899 -0.072; H 2.697 2.187 -0.063; O -3.866 3.745 3.423; H -4.684 3.853 2.910; H -3.823 4.533 3.989; O -3.561 0.557 -0.927; H -4.120 1.346 -0.995; H -3.144 0.609 -0.040"}], "run_times": ["a search by a learned potential (OrbMol-v2, with a cheap continuum), with single points by B3LYP-D4 in C-PCM water in PySCF, 3 runs (3 to 25 atoms): 18 to 179 s each on 8 vCPUs (AMD EPYC).", "relaxation of the likeliest forms by B3LYP-D4 in C-PCM water, in PySCF, 6 runs (19 to 29 atoms): 99 to 1,674 s each on 8 vCPUs (AMD EPYC, Intel Xeon).", "a search by a learned potential (OrbMol-v2, with a cheap continuum), with single points and forces by B3LYP-D4 in C-PCM water in PySCF, 3 runs (7 to 29 atoms): 37 to 411 s each on 8 vCPUs (AMD EPYC).", "relaxation of the likeliest forms by B3LYP-D4 in C-PCM water, in PySCF, 3 runs (3 to 7 atoms): 17 to 32 s each on 4 vCPUs (AMD EPYC, Intel Xeon).", "vibrations by B3LYP-D4 in C-PCM water, in PySCF, 3 runs (3 to 7 atoms): 5 to 25 s each on 4 vCPUs (AMD EPYC).", "def2-TZVPD single points in PySCF, in four functionals in SMD water, and in ωB97M-V also in C-PCM and a vacuum, 19 runs (3 to 26 atoms): 11 to 836 s each on 4 vCPUs (AMD EPYC, Intel Xeon).", "vibrations by B3LYP-D4 in C-PCM water, in PySCF, 10 runs (19 to 26 atoms): 238 to 1,043 s each on 16 vCPUs (AMD EPYC, Intel Xeon).", "a search of outer waters by a learned potential (OrbMol-v2, with a cheap continuum), 15 runs (43 to 62 atoms): 616 to 1,686 s each on 32 vCPUs (AMD EPYC, Intel Xeon).", "relaxation with outer waters by B3LYP-D4 in C-PCM water, in PySCF, 15 runs (43 to 62 atoms): 284 to 1,379 s each on 16 vCPUs (AMD EPYC, Intel Xeon).", "def2-TZVPD single points in PySCF, in three functionals in SMD water, 3 runs (55 atoms): 1,072 to 1,727 s each on 16 vCPUs (AMD EPYC).", "def2-TZVPD single points in PySCF, in three functionals in SMD water, 8 runs (58 to 62 atoms): 664 to 1,426 s each on 32 vCPUs (AMD EPYC, Intel Xeon).", "vibrations with outer waters by B3LYP-D4 in C-PCM water, in PySCF, 16 runs (43 to 59 atoms): 957 to 2,800 s each on 32 vCPUs (AMD EPYC, Intel Xeon).", "def2-TZVPD single points in PySCF, in three functionals in SMD water, 4 runs (43 atoms): 689 to 747 s each on 8 vCPUs (AMD EPYC).", "a search by a learned potential (OrbMol-v2, with a cheap continuum), with single points and forces by B3LYP-D4 in C-PCM water in PySCF, 2 runs (25 to 29 atoms): 167 to 226 s each on 16 vCPUs (Intel Xeon)."]}